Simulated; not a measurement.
{"material": "amorphous SiO₂/largely crystalline HfO₂ with an oxide layer of 50% Sc and 50% Te", "family": "dipole layers between amorphous silica and largely crystalline hafnia", "design": {"dopant": "Sc", "codopant": "Te", "share": 50}, "added_cations_1e14_per_cm2": {"Sc": 3.63, "Te": 3.63}, "method": "Learned potentials made this structure. NEP89 quenched the two films, and PET-MAD relaxed them, and then, with every mass set to 25 u, melted the middle of the stack at 5000 K, held it at 3200 K for 4.5 ps, cooled it to 1400 K in 9 ps and then to 100 K, and relaxed it. r²SCAN at 500 eV (PAW, Γ point, dipole correction) then relaxed it for up to 12 steps, towards 0.12 eV/Å. Atoms tagged 0 stayed where the potentials put them, and those tagged 2 moved as one body. The undoped stacks' and crystalline oxides' values were calculated beforehand in the DFT code, with the same PAW files. A threshold shift is the vacuum step of a blank, which is the same stack with a layer of HfO₂, less this stack's.", "check_against_measurements": "This method missed its check: for six elements, differences between mean shifts were 0.32 V off, where 0.25 was allowed and predicting no change gives 0.44. That supports a large change's direction, and not its size. The other quantities are unchecked. Measured with Sc alone, in other stacks: −0.05 V for a whole film of its oxide, with fixed charge taken out (Adachi et al., ECS Transactions 11(4), 157, 2007). No measured shift was compared for Te.", "limits": "There is no silicon channel, gate metal or fixed charge, and the layer was put at the interface by hand. The potentials have no explicit long-range electrostatics. PET-MAD's energies favour large dipoles more than r²SCAN's do, so it probably exaggerates differences between layers. The slab's free faces can set its gap. The melt's height is fixed by an assumed volume for each oxide, which the added thickness mostly repeats.", "note": "This is one small glass. Its step scatters from glass to glass by 0.6 to 1.2 V, depending on the layer, so only the mean of many is a prediction. A state's shares are as the DFT code divides it among the atoms, and another division would give other shares.", "zero_of_the_shifts": "The blank only adds HfO₂ to HfO₂, which should shift nothing, yet its vacuum step lies 0.26 ± 0.05 V from that of the stack with no layer, for an unknown cause. So the zero of these shifts is unsure by about that much, and those from the blank were mostly more negative than the measured ones.", "threshold_shift_of_all_cells_V": {"mean": -0.511, "standard_error": 0.065, "cells": 126, "mean_from_the_stack_with_no_layer": -0.248}, "r2SCAN": {"vacuum_step_hafnia_less_silica_eV": -1.822, "slab_gap_eV": 3.461, "highest_filled_state_shares": {"O": 0.95, "Si": 0.01, "Hf": 0.02, "Te": 0.02, "Sc": 0.01}, "lowest_empty_state_shares": {"O": 0.43, "Si": 0.01, "Hf": 0.02, "Te": 0.48, "Sc": 0.06}, "threshold_shift_V": -0.039, "largest_force_left_eV_per_angstrom": 0.068, "dopants": {"Sc": {"effective_coordination_number": 5.13, "oxygen_bond_angstrom": 2.073, "share_of_its_oxygens_on_Si": 0.4, "share_of_its_oxygens_on_Hf": 0.55}, "Te": {"effective_coordination_number": 3.14, "oxygen_bond_angstrom": 1.908, "share_of_its_oxygens_on_Si": 0.38, "share_of_its_oxygens_on_Hf": 0.54}}, "Si_O_Si_bridges": 43, "oxygens_on_one_Si": 11, "O_O_bonds": 0}, "structure_from_the_learned_potentials": {"cell_angstrom": [10.5, 10.5, 29.0], "elements": "O O O O Si O Si O O O O O Si O O Si Si Si O Si Si O O O Si O Si O O Si O O O Si O O O O O Si Si O O Si O O O O O Si Si O O O O O O Si Si O Si O O O Si Si O O Si O O Si O Hf Hf O O O O O O O O O O O O Hf O O Hf Hf O O O Hf Hf O O Hf O Hf Hf O Hf Hf Hf Hf O O Hf O Hf O O O O O O O O O O Hf O O O O Hf Hf Hf Hf O O O O Hf O Hf O O Hf O O O O O O O O Te O Te O O Te O O Sc Sc Te O Sc O O Sc", "tags": "0100111100100001010001101111000100100000111011001000101111110001101011012121122222111221122212221112111211211122221211112111212221121222222121111111111111111111111111", "positions_angstrom": [[7.958, 3.794, 7.489], [6.33, 8.492, 9.848], [5.118, 6.359, 5.189], [9.864, 5.05, 5.938], [2.896, 9.675, 9.437], [0.724, 2.861, 9.551], [3.07, 4.75, 10.776], [6.793, 7.973, 16.324], [9.252, 0.925, 7.641], [0.346, 1.408, 5.508], [6.365, 3.785, 9.553], [6.62, 9.999, 7.503], [1.799, 3.466, 8.452], [5.679, 4.941, 7.278], [5.818, 0.955, 5.33], [3.227, 4.257, 13.629], [1.825, 1.175, 6.185], [6.521, 8.639, 11.484], [1.164, 7.209, 6.396], [4.845, 2.131, 5.881], [5.746, 4.946, 5.645], [8.596, 3.694, 11.052], [10.429, 2.374, 13.973], [1.703, 10.051, 6.191], [0.91, 1.359, 10.181], [5.722, 7.44, 12.246], [8.684, 9.838, 13.289], [8.496, 6.482, 10.227], [5.318, 7.782, 7.519], [0.31, 5.913, 6.97], [3.46, 8.271, 5.844], [3.068, 3.746, 12.072], [8.858, 8.914, 8.67], [5.643, 9.071, 8.452], [2.896, 8.863, 10.814], [2.117, 8.838, 8.269], [7.311, 4.863, 5.18], [4.976, 3.59, 5.129], [1.847, 2.175, 7.473], [2.095, 8.552, 6.671], [9.446, 7.518, 9.29], [0.177, 4.505, 16.275], [7.619, 0.61, 9.773], [9.296, 1.217, 6.011], [9.17, 8.902, 14.689], [3.066, 3.922, 9.358], [4.357, 10.012, 8.77], [9.771, 6.56, 7.996], [8.0, 8.706, 12.245], [6.4, 3.652, 7.962], [5.002, 7.804, 5.919], [8.697, 2.614, 5.435], [5.997, 10.187, 11.714], [8.28, 0.032, 5.462], [10.179, 0.353, 9.941], [6.443, 2.269, 11.593], [0.14, 7.8, 10.318], [8.93, 0.041, 8.964], [7.117, 0.818, 11.313], [1.15, 7.716, 13.639], [6.719, 10.214, 5.866], [3.318, 1.574, 5.607], [5.481, 2.404, 7.391], [1.095, 1.618, 11.749], [0.627, 1.195, 13.197], [8.514, 4.124, 5.993], [2.24, 0.644, 9.628], [6.064, 8.851, 5.241], [6.975, 3.702, 11.037], [7.542, 0.003, 14.462], [1.253, 4.799, 7.702], [5.296, 5.874, 12.185], [6.218, 2.41, 22.047], [8.832, 9.339, 19.759], [7.683, 2.408, 23.44], [10.249, 4.119, 20.182], [9.761, 2.574, 18.041], [0.965, 5.911, 22.051], [0.966, 9.415, 22.047], [0.968, 2.414, 22.057], [8.941, 9.424, 21.85], [3.729, 7.664, 23.806], [7.708, 4.28, 19.682], [9.891, 0.623, 20.013], [9.925, 5.626, 12.795], [6.535, 4.156, 23.869], [3.692, 9.425, 21.851], [0.554, 0.671, 18.0], [7.829, 2.914, 15.218], [3.728, 4.162, 23.817], [5.105, 7.659, 22.341], [7.688, 5.907, 23.439], [8.802, 6.177, 15.13], [1.29, 7.663, 23.859], [8.944, 2.411, 21.858], [5.099, 0.661, 22.339], [0.359, 6.042, 14.74], [6.56, 0.828, 16.536], [1.704, 9.72, 19.025], [10.349, 0.664, 22.342], [7.364, 9.599, 18.338], [6.253, 7.779, 18.505], [3.467, 9.212, 19.752], [6.541, 7.658, 23.865], [3.953, 5.829, 19.584], [5.785, 0.655, 18.446], [7.688, 9.412, 23.436], [3.514, 2.58, 19.641], [1.654, 2.081, 19.102], [4.454, 0.633, 20.147], [2.438, 5.911, 23.436], [6.215, 9.41, 22.051], [2.436, 2.412, 23.445], [8.975, 4.162, 23.813], [4.461, 2.085, 17.989], [1.284, 0.661, 23.868], [1.451, 2.281, 16.565], [5.13, 6.194, 18.076], [2.57, 7.348, 19.219], [7.173, 1.342, 19.625], [8.975, 0.66, 23.814], [10.186, 7.804, 20.153], [4.777, 4.1, 20.266], [8.858, 5.874, 19.706], [6.532, 0.661, 23.865], [1.936, 0.619, 14.079], [3.726, 0.664, 23.813], [1.287, 4.165, 23.871], [10.353, 7.664, 22.338], [8.686, 2.588, 19.789], [0.836, 7.785, 18.266], [10.352, 4.16, 22.345], [9.694, 0.674, 16.341], [8.942, 5.913, 21.854], [8.98, 7.665, 23.807], [3.695, 5.908, 21.853], [2.436, 9.415, 23.435], [3.692, 2.416, 21.859], [5.1, 4.157, 22.344], [2.646, 4.447, 18.845], [6.216, 5.906, 22.054], [0.772, 4.02, 18.217], [4.916, 7.68, 20.234], [10.362, 10.231, 13.17], [0.823, 7.476, 16.244], [4.484, 5.363, 13.513], [7.883, 6.334, 17.861], [4.434, 5.633, 10.839], [8.363, 0.708, 12.314], [1.778, 10.252, 16.478], [6.564, 1.639, 14.814], [4.787, 9.336, 18.24], [7.232, 6.125, 16.067], [9.877, 9.242, 17.962], [0.053, 5.93, 18.486], [2.83, 1.34, 15.666], [3.534, 2.956, 14.574], [7.632, 7.598, 19.99], [1.582, 7.656, 11.615], [8.27, 9.735, 16.356], [9.831, 5.187, 11.0], [1.965, 5.05, 14.199], [9.819, 2.681, 15.785], [6.578, 4.894, 12.042], [1.876, 5.797, 10.968], [0.712, 9.17, 14.925]]}, "structure_after_r2SCAN": {"cell_angstrom": [10.5, 10.5, 29.0], "elements": "O O O O Si O Si O O O O O Si O O Si Si Si O Si Si O O O Si O Si O O Si O O O Si O O O O O Si Si O O Si O O O O O Si Si O O O O O O Si Si O Si O O O Si Si O O Si O O Si O Hf Hf O O O O O O O O O O O O Hf O O Hf Hf O O O Hf Hf O O Hf O Hf Hf O Hf Hf Hf Hf O O Hf O Hf O O O O O O O O O O Hf O O O O Hf Hf Hf Hf O O O O Hf O Hf O O Hf O O O O O O O O Te O Te O O Te O O Sc Sc Te O Sc O O Sc", "tags": "0100111100100001010001101111000100100000111011001000101111110001101011012121122222111221122212221112111211211122221211112111212221121222222121111111111111111111111111", "positions_angstrom": [[7.958, 3.794, 7.489], [6.32, 8.461, 9.819], [5.118, 6.359, 5.189], [9.864, 5.05, 5.938], [2.897, 9.68, 9.424], [0.695, 2.86, 9.513], [3.065, 4.739, 10.744], [6.561, 7.924, 15.998], [9.252, 0.925, 7.641], [0.346, 1.408, 5.508], [6.334, 3.794, 9.548], [6.62, 9.999, 7.503], [1.799, 3.466, 8.452], [5.679, 4.941, 7.278], [5.818, 0.955, 5.33], [3.188, 4.271, 13.595], [1.825, 1.175, 6.185], [6.485, 8.63, 11.438], [1.164, 7.209, 6.396], [4.845, 2.131, 5.881], [5.746, 4.946, 5.645], [8.556, 3.681, 11.022], [10.301, 2.351, 13.783], [1.703, 10.051, 6.191], [0.896, 1.351, 10.119], [5.7, 7.446, 12.239], [8.638, 9.824, 13.152], [8.474, 6.457, 10.187], [5.318, 7.782, 7.519], [0.31, 5.913, 6.97], [3.46, 8.271, 5.844], [3.099, 3.742, 12.039], [8.858, 8.914, 8.67], [5.643, 9.071, 8.452], [2.899, 8.877, 10.804], [2.117, 8.838, 8.269], [7.311, 4.863, 5.18], [4.976, 3.59, 5.129], [1.847, 2.175, 7.473], [2.095, 8.552, 6.671], [9.423, 7.513, 9.277], [-0.058, 4.468, 16.032], [7.579, 0.622, 9.703], [9.296, 1.217, 6.011], [9.084, 8.88, 14.53], [3.079, 3.893, 9.342], [4.357, 10.012, 8.77], [9.771, 6.56, 7.996], [7.99, 8.693, 12.101], [6.4, 3.652, 7.962], [5.002, 7.804, 5.919], [8.697, 2.614, 5.435], [5.961, 10.182, 11.655], [8.28, 0.032, 5.462], [10.155, 0.35, 9.928], [6.399, 2.259, 11.562], [0.118, 7.788, 10.296], [8.912, 0.036, 8.946], [7.071, 0.815, 11.232], [1.092, 7.685, 13.521], [6.719, 10.214, 5.866], [3.318, 1.574, 5.607], [5.481, 2.404, 7.391], [1.127, 1.615, 11.671], [0.568, 1.175, 13.076], [8.514, 4.124, 5.993], [2.223, 0.642, 9.564], [6.064, 8.851, 5.241], [6.938, 3.699, 11.028], [7.386, -0.064, 14.253], [1.253, 4.799, 7.702], [5.254, 5.886, 12.159], [5.885, 2.37, 21.744], [8.507, 9.306, 19.462], [7.349, 2.367, 23.137], [9.928, 4.074, 19.904], [9.5, 2.544, 17.767], [0.631, 5.87, 21.748], [0.632, 9.374, 21.744], [0.634, 2.373, 21.754], [8.607, 9.383, 21.546], [3.396, 7.624, 23.503], [7.4, 4.216, 19.373], [9.597, 0.578, 19.733], [9.877, 5.591, 12.648], [6.202, 4.115, 23.566], [3.359, 9.384, 21.548], [0.303, 0.642, 17.781], [7.594, 2.842, 14.927], [3.394, 4.122, 23.514], [4.772, 7.618, 22.038], [7.354, 5.867, 23.136], [8.652, 6.201, 14.931], [0.957, 7.623, 23.556], [8.61, 2.371, 21.555], [4.766, 0.62, 22.036], [0.231, 6.007, 14.559], [6.297, 0.817, 16.255], [1.394, 9.662, 18.825], [10.016, 0.623, 22.039], [7.058, 9.546, 18.03], [5.949, 7.727, 18.155], [3.188, 9.166, 19.453], [6.207, 7.618, 23.562], [3.672, 5.787, 19.269], [5.5, 0.601, 18.138], [7.354, 9.372, 23.133], [3.234, 2.549, 19.36], [1.368, 2.05, 18.896], [4.183, 0.589, 19.849], [2.104, 5.87, 23.133], [5.881, 9.369, 21.748], [2.102, 2.371, 23.142], [8.642, 4.122, 23.51], [4.166, 2.042, 17.701], [0.95, 0.62, 23.565], [1.263, 2.273, 16.367], [4.807, 6.159, 17.74], [2.283, 7.302, 18.969], [6.905, 1.247, 19.33], [8.641, 0.619, 23.511], [9.851, 7.762, 19.884], [4.492, 4.067, 19.969], [8.529, 5.819, 19.398], [6.199, 0.62, 23.562], [1.87, 0.645, 13.963], [3.392, 0.623, 23.51], [0.953, 4.124, 23.568], [10.019, 7.623, 22.034], [8.387, 2.538, 19.488], [0.543, 7.74, 18.062], [10.018, 4.12, 22.042], [9.469, 0.656, 16.124], [8.609, 5.873, 21.55], [8.646, 7.624, 23.504], [3.361, 5.868, 21.55], [2.103, 9.375, 23.132], [3.359, 2.375, 21.556], [4.766, 4.116, 22.041], [2.375, 4.401, 18.553], [5.883, 5.866, 21.751], [0.498, 3.984, 17.964], [4.634, 7.641, 19.922], [10.315, 10.207, 13.039], [0.64, 7.444, 16.065], [4.43, 5.401, 13.491], [7.568, 6.247, 17.544], [4.399, 5.67, 10.809], [8.334, 0.711, 12.209], [1.596, 10.256, 16.336], [6.359, 1.55, 14.516], [4.486, 9.299, 17.919], [7.021, 6.094, 15.719], [9.584, 9.191, 17.7], [-0.252, 5.886, 18.232], [2.706, 1.34, 15.573], [3.494, 2.992, 14.565], [7.317, 7.549, 19.652], [1.584, 7.628, 11.547], [8.073, 9.685, 16.126], [9.794, 5.143, 10.868], [1.887, 5.039, 14.102], [9.576, 2.643, 15.542], [6.524, 4.885, 12.034], [1.84, 5.751, 10.912], [0.629, 9.14, 14.784]]}, "run_times": ["melt and quench of 2 cells with the learned potential PET-MAD, 64 runs (166 atoms): 2,055 to 4,814 s each on 4 vCPUs (AMD EPYC, Intel Xeon).", "r²SCAN relaxation, 128 runs (166 atoms): 116 to 928 s each on 16 vCPUs (AMD EPYC, Intel Xeon).", "HSE06 single point, 4 runs (166 atoms): 445 to 542 s each on 16 vCPUs (AMD EPYC)."]}